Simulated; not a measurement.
{"formula": "Sr2VN3", "space_group": "C2/c", "property": "point defect", "of": {"defect": "Mo on V's site"}, "method": {"name": "r²SCAN supercell at one k-point, searched from several starting structures in PBEsol, relaxed in VASP, given its energies by single points in our DFT code, corrected for its size, and set against HSE06's band edges", "program": "VASP 6.6.1 for the supercells' structures, with our DFT code for their energies, our DFT code for the band edges and the permittivity, and pydefect 0.10.1 for the correction", "known_error": "Twenty donors' levels were 0.15 eV from measured ones on average, but the seven deeper than 0.1 eV were 0.4 off and the worst 1.4; formation energies were 0.5 eV off for Schottky and Frenkel pairs, nearly all in halides, and a like calculation of neutral oxygen vacancies was 0.8 eV off. All those tests but the oxygen vacancies' had VASP's energies for the supercells, and not our DFT code's. The cells weren't relaxed again in our DFT code, which would usually change the energies only slightly."}, "notes": ["Charges from +1 to −1 were calculated, in a supercell of 72 atoms whose images lie 10.2 Å apart. There, at one mean-value k-point, away from Γ, VASP relaxed ten defect structures with PBEsol, and then, with r²SCAN, the best at each charge that the defect held. A relaxation stops, often at its first step in the second functional, once it is predicted to gain under 4 meV more in the first or 8 meV in the second, and that gain is counted. One that runs out of steps may have up to 50 meV left. The size correction (after Kumagai and Oba) uses a static permittivity of 15 to 25 by axis.", "The remaining notes are on the crystal's structure and ground state.", "The gap in r²SCAN is typically 20 to 30% too narrow, by our tests."], "caution": "Some of these results are doubtful; see the notes after them.", "structure": {"cell": {"a": 5.703, "b": 10.987, "c": 12.296, "beta": 90.75}, "sites": [["Sr", "8f", 0.2456, 0.1109, 0.4228], ["Sr", "8f", 0.2464, 0.1973, 0.8539], ["V", "8f", 0.2449, 0.4978, 0.3359], ["N", "4e", 0, 0.0237, 0.25], ["N", "4e", 0, 0.5516, 0.25], ["N", "8f", 0.2239, 0.3399, 0.3666], ["N", "8f", 0.2394, 0.0894, 0.0467]], "relaxed_in": "r²SCAN", "starting_structure": "a calculated one from the Materials Project"}, "values": {"host_band_gap_eV": 2.54, "stable_charges": [1, 0], "further_charges_may_be_stable": true, "transition_levels": [{"charges": "+1/0", "above_valence_band_eV": 2.38, "below_conduction_band_eV": 0.16, "kind": "probably a shallow donor"}], "formation_energy_with_fermi_level_at_valence_band_top_eV": {"+1": -1.79, "0": 0.58}, "formation_energy_with_fermi_level_in_mid_gap_eV": -0.53, "growth_for_these_energies": {"favours_the_defect": "most", "chemical_potentials_from_elements_at_0_K_eV": {"Mo": 0.0, "V": -1.67}, "in_equilibrium_with": ["elemental Mo", "solid Sr₂Mo₆N₉ from our own calculations", "solid Sr₅Mo₂N₇ from the Materials Project"]}, "unpaired_electrons": {"+1": 0, "0": 1}}, "ground_state": {"method": "r²SCAN", "program": "our DFT code", "energy_above_hull_meV_per_atom": 0, "magnetic_order": "none"}, "notes_on_the_results": {"notes": ["Aligned by the mean electrostatic potential, HSE06's valence-band top lies 0.40 eV below r²SCAN's, and its conduction-band bottom 0.28 eV above r²SCAN's, whose gap is 1.85 eV with the supercell's settings. Unless it is said below, a deep level stays put while those edges move, so its depth changes by that edge's shift.", "The formation energies and levels are from single points in our DFT code with r²SCAN, at the same k-point, on the structures that VASP relaxed: the perfect cell's and the defect's at charges of +1 and 0, and also as the trapped electron distorts it. The elements' energies are our DFT code's too, as the chemical potentials are. The structures, the spins, the orbitals that decide which states count and the relaxation that follows a capture are VASP's. So are r²SCAN's own gap and band edges above.", "At a charge of 0 the electron has a wide orbital made of the band's own states, so that electron's energy is counted from the conduction-band bottom, and moves with it from r²SCAN to HSE06.", "At a charge of +1, it has 4 N at 1.82 to 1.89 Å, where V had 4 N at 1.76 to 1.84 Å. At a charge of 0, with one unpaired electron and 67% of the atoms' spin on five V and one Mo, it has 4 N at 1.82 to 1.89 Å, where V had 4 N at 1.76 to 1.84 Å.", "The following capture's numbers are only for information, and aren't settled, since a carrier has a wide orbital, which so small a cell confines. At a charge of 0 the defect can capture a hole from the valence-band top, which frees 2.38 eV. The atoms then move, by 0.7 amu^½ Å in mass-weighted distance, and give 0.21 eV to phonons, so the emission peaks at 2.17 eV. Of that relaxation, 0.15 eV is the correction for the cell's size, mostly for the ions' polarisation beyond it. The motion and its forces are only those within the cell. They relax too little within the cell for the phonons' energy to be told from noise, but by a classical estimate the band is 0.25 eV wide at half its height at 300 K. As it came, that energy is 66 meV, for a Huang–Rhys factor of 3.2, which is only for information. The two states' parabolas cross 5.5 eV up, which is the classical barrier to capture without light. Any error in HSE06's gap passes into these energies.", "Where Mo has a partly filled d or f shell, its levels are less sure, since r²SCAN misplaces such a shell. At a charge of −1 the extra electrons spread widely from each of the search's usual starting structures that settled in PBEsol, whose conduction band lies too low. So four distorted starting structures were relaxed again at a k-point where that band lies 0.28 eV higher. None gave a settled structure with those electrons localised in the gap. A DX centre isn't ruled out.", "N₂ is taken as no richer than at 1000 K and 1 bar, and all else is at 0 K. With the Fermi level less than 1.79 eV above the valence-band top its energy is below zero, so it would form until it had pushed the Fermi level back.", "The level (+1/0) is probably shallow, since nearly all of its depth is the correction for the cell's size. Only the nearest neighbours are listed, so longer bonds may be left out. HSE06 often makes so wide a gap too narrow, by a few tenths of an eV or, in the widest, by over 2 eV, so levels may lie further from one edge or both than is given, and one just inside the true gap may be missed. The edges' error also passes into the formation energies of charged states, and of those with a shallow or localised carrier."]}, "run_times": {"this_property": ["Our DFT code, r²SCAN single point, 5 runs: from 16 s (24 atoms, 30 k-points) to 63 s (72 atoms, 1 k-point, spin-polarised) on 4 vCPUs, summing to 2.8 min.", "Our DFT code, HSE06 single point with band energies (24 atoms, 30 k-points, bands at 5 k-points): 4.6 min on 16 vCPUs (AMD EPYC).", "Our DFT code, r²SCAN single point with band energies (24 atoms, 75 k-points, bands at 4 k-points): 12 s on 16 vCPUs (AMD EPYC).", "Our DFT code, r²SCAN single point with band energies (24 atoms, 75 k-points, bands at 13 k-points): 3.2 min on 4 vCPUs (Intel Xeon).", "Our DFT code, r²SCAN DFPT Γ-point phonons, permittivity and Born charges with their ground state (24 atoms, 48 k-points, further k-points of its own for the field's response): 99 s on 16 vCPUs (AMD EPYC).", "pydefect, finite-size charge corrections, 19 runs: 2 to 4 s each on 4 vCPUs (AMD EPYC), summing to 50 s.", "Its runs, timed or not, include those on the perfect crystal, and any on an element, but not those behind its hull of competing phases."]}}